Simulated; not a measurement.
{"formula": "Nd2Fe2O3Se2", "space_group": "I4/mmm", "property": "refractive index and optical absorption", "method": {"name": "r²SCAN by independent particles, moved to HSE06's gap, without excitons, local fields, phonons or spin–orbit coupling", "program": "our DFT code", "known_error": "We have no test on magnets or with 4f electrons held in the core, and in our tests on 54 other crystals with direct gaps over 1.2 eV, it missed the refractive index measured below the gap by 3% on average."}, "notes": ["The onsets share the error of HSE06's gap. In our tests on 44 magnetic insulators of 3d metals, HSE06 missed the measured gap, mostly an edge of absorption, by 0.7 eV on average, and was usually too wide.", "The remaining notes are on the crystal's structure and ground state.", "Nd is calculated as trivalent, with its 4f electrons held in the core, so their moment and levels are left out. Its PAW file is pslibrary's, regenerated with an added f projector that was set by agreement with VASP.", "r²SCAN can choose the wrong magnetic order, or give one to a crystal that really has none.", "r²SCAN puts the magnetic metals Cr, Fe and Co too low in energy beside many of their compounds, so this crystal's energy above the hull may be too high."], "caution": "Some of these results are doubtful; see the notes after them.", "structure": {"cell": {"a": 4.021, "c": 18.731}, "sites": [["Nd", "4e", 0, 0, 0.1863], ["Fe", "4c", 0, 0.5, 0], ["O", "2a", 0, 0, 0], ["O", "4d", 0, 0.5, 0.25], ["Se", "4e", 0, 0, 0.403]], "relaxed_in": "r²SCAN", "starting_structure": "a calculated one from the Materials Project"}, "values": {"refractive_index_at_long_wavelengths": 2.34, "electronic_permittivity": 5.46, "refractive_index_at_589_nm": 2.43, "refractive_index_at_589_nm_by_polarisation": {"across c": 2.49, "along c": 2.29}, "birefringence_at_long_wavelengths": 0.159, "birefringence_at_589_nm": 0.204, "abbe_number": 18, "onset_of_direct_absorption_at_1_per_μm_eV": 3.25, "onset_above_band_gap_eV": 0.35, "onset_of_direct_absorption_at_10_per_μm_eV": 3.29, "direct_absorption_at_589_nm_per_μm": 0, "efficiency_of_an_ideal_solar_cell_0.5_μm_thick_by_direct_absorption_percent": 2.4}, "ground_state": {"method": "r²SCAN", "program": "our DFT code", "energy_above_hull_meV_per_atom": 47, "magnetic_order_without_4f_moments": "antiferromagnetic"}, "notes_on_the_results": {"notes": ["Every transition is moved up by 2.40 eV, which makes the least direct gap 3.00 eV, as in HSE06. The band gap in HSE06 is 2.89 eV, and without phonons nothing is absorbed between the two.", "The transition across r²SCAN's least direct gap is forbidden or nearly so: its Kane energy 2|p|²/m is under 0.01 eV. The first transition at that point whose mean Kane energy is 1 eV or more lies 2.98 eV higher.", "Some polarisation reaches 1 per μm at 3.24 eV, and at 3.79 eV all of them do, a spread of 0.55 eV. By axis, it is first reached at 3.24 eV across c and 3.79 eV along c.", "Up to 10 eV, the mean ε₂, smoothed, has 6 peaks, of which the lowest in energy and the most prominent are 1.4 at 3.4 eV, 2.8 at 4.5 eV, 6.8 at 6.7 eV and 7.7 at 8.3 eV.", "Sunlight (AM1.5G) offers 2.5 mA/cm² above the band gap of 2.89 eV, of which a film 500 nm thick on a mirror, with no reflection at its front, absorbs 1.0 by direct transitions. With only the radiative loss of a perfect absorber with that gap, a film's efficiency would be 2.4%. That is as uncertain as the absorption near the edge.", "The shift exceeds the gap that it corrects, so the strength of the absorption near the edge is uncertain. Where that absorption is strong, the index is uncertain too, even at long wavelengths. In a magnet one shift for all transitions is crude, and those within an ion's own shell, which colour many such crystals, are missing. The 4f electrons of Nd are held in the core, so every transition from or to them is missing, and the real crystal can absorb light below these onsets.", "The remaining notes are on the crystal's structure and ground state.", "Without a U, the gap in r²SCAN of a compound with moments on an open d shell can be several times too narrow."]}, "run_times": {"this_property": ["Our DFT code, HSE06 single point with band energies (36 atoms, 12 k-points, bands at 4 k-points, spin-polarised): 14 min on 32 vCPUs (AMD EPYC).", "Our DFT code, r²SCAN single point with independent-particle optics, 2 runs (36 atoms, 98 k-points, spin-polarised): 1.9 min (1 k-point for the optics, 128 empty bands) and 83 min (202 empty bands) on 16 vCPUs (AMD EPYC).", "Together these used 30 vCPU-hours."]}}